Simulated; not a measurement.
{"formula": "La2MgNiBi", "space_group": "P4/mmm", "property": "plasma frequency and Fermi velocity", "method": {"name": "r²SCAN+rVV10", "program": "The DFT code and BoltzTraP2 26.3.1", "known_error": "In our tests on 28 metals, its plasma frequencies missed the measured ones by 13% in the median and were mostly too high, most of all in the magnets Fe and FeSn, at 1.7 and 2.6 times the measured."}, "notes": ["BoltzTraP2 interpolated the bands from 364 irreducible k-points. The sums over the Fermi surface are at 300 K, without spin–orbit coupling. The plasma frequency is Drude's, unscreened. All electrons are taken to have one mean free path λ, which isn't calculated. Correlations that make electrons heavier are left out."], "values": {"plasma_frequency_eV": 3.69, "rms_fermi_velocity_1e5_m_per_s": 5.34, "resistivity_times_mean_free_path_1e-16_ohm_m2": 20.3, "lowest_plasma_frequency_eV": 2.3, "highest_plasma_frequency_eV": 4.22, "resistivity_times_mean_free_path_along_best_axis_1e-16_ohm_m2": 16.2, "resistivity_times_mean_free_path_along_worst_axis_1e-16_ohm_m2": 41.2}, "structure": {"cell": {"a": 5.29, "c": 4.937}, "sites": [["La", "2e", 0, 0.5, 0.5], ["Mg", "1a", 0, 0, 0], ["Ni", "1b", 0, 0, 0.5], ["Bi", "1c", 0.5, 0.5, 0]], "relaxed_in": "r²SCAN+rVV10", "starting_structure": "a calculated one from the Alexandria database"}, "ground_state": {"method": "r²SCAN+rVV10", "program": "dft", "energy_above_hull_meV_per_atom": 81, "magnetic_order": "none"}, "notes_on_the_results": {"notes": ["The plasma frequency is 4.22 eV in the ab plane and 2.30 along c, with a root mean square of 3.69. On their own k-mesh, these sums have 0.50 states per eV and atom at the Fermi level.", "The resistivity times λ is 16.2 × 10⁻¹⁶ Ω m² in the ab plane and 41.2 along c, with a harmonic mean of 20.3."]}, "run_times": {"this_property": ["r²SCAN+rVV10 single point with band energies, 2 runs (5 atoms, 320 k-points): 17 s (bands at 70 k-points) and 30 s (bands at 150 k-points) on 4 vCPUs (Intel Xeon).", "r²SCAN+rVV10 single point with band energies, 3 runs (5 atoms, 320 k-points): from 5 s (bands at 364 k-points) to 12 s (bands at 320 k-points) on 16 vCPUs, summing to 22 s.", "BoltzTraP2, band interpolation and Boltzmann transport, 3 runs (5 atoms, 4 bands): from 5 s (70 irreducible k-points) to 5 s (364 irreducible k-points) on 4 vCPUs (Intel Xeon), summing to 15 s.", "Together these used 10 vCPU-minutes."]}}